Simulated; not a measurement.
{"formula": "InAs", "space_group": "P4_2/mnm", "property": "electric field gradients and quadrupole couplings", "method": {"name": "r²SCAN+rVV10", "program": "dft", "known_error": "In our tests on 74 crystals, 83 quadrupole couplings of various elements lay typically 10% from the measured ones, and within 25% four times in five, though small ones can be far off."}, "notes": ["The gradients are for atoms at rest. Vzz is the tensor's principal value of largest size. A coupling is the size of eQVzz/h, for the isotope's tabulated quadrupole moment Q (Stone, IAEA, INDC(NDS)-0833, 2021).", "Spin–orbit coupling is left out, which can move the gradients at and beside In. In our tests it moved some heavy elements' by next to nothing, and Bi's in Bi₂Se₃ by over half."], "caution": "The crystal's structure or ground state is in some doubt; see the notes after the results.", "structure": {"cell": {"a": 7.416, "c": 4.312}, "sites": [["In", "4f", 0.1775, 0.1775, 0], ["As", "4g", 0.1816, 0.8184, 0]], "relaxed_in": "r²SCAN+rVV10", "starting_structure": "a calculated one from the Alexandria database"}, "values": {"sites": {"In": {"Vzz_1e21_V_per_m2": 5.21, "asymmetry": 0.04, "isotope": "115In", "quadrupole_coupling_size_MHz": 97.2, "highest_NQR_line_MHz": 16.2}, "As": {"Vzz_1e21_V_per_m2": 0.91, "asymmetry": 0.69, "Vzz_axis": "along c", "isotope": "75As", "quadrupole_coupling_size_MHz": 6.86, "highest_NQR_line_MHz": 3.69}}}, "ground_state": {"method": "r²SCAN+rVV10", "program": "dft", "energy_above_hull_meV_per_atom": 78, "magnetic_order": "none"}, "notes_on_the_results": {"notes": ["By Löwdin's projections, As's p orbital along the axis of Vzz holds 1.25 electrons, and the two across it 1.26 each on average. These counts move charge from anions to cations, so they compare only between sites with like neighbours, and to about 0.03 electron. In our tests an imbalance of under 0.2 electron followed the gradient poorly.", "The remaining notes are on the crystal's structure and ground state.", "The crystal lies 78 meV per atom above another structure of this formula, a measured one (COD 1537448) in space group F-43m.", "In r²SCAN+rVV10, a gap as narrow as this crystal's is often half the real one, or less."]}, "run_times": {"this_property": ["r²SCAN+rVV10 single point with electric field gradients (8 atoms, 160 k-points): 8 s on 4 vCPUs (AMD EPYC).", "r²SCAN+rVV10 single point (8 atoms, 160 k-points): 13 s on 4 vCPUs (AMD EPYC).", "Together these used 84 vCPU-seconds."]}}